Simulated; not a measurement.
{"formula": "K2Os(OH)6", "space_group": "P-1", "property": "effective masses", "method": {"name": "r²SCAN without spin–orbit coupling or phonons, as the bare bands' conductivity masses, averaged over each edge's carriers at 300 K", "program": "The DFT code and BoltzTraP2 26.3.1"}, "notes": ["A carrier's mass is the harmonic mean over directions.", "The distance to the next band is the least at one k-point, among the states within 0.1 eV of the edge.", "Spin–orbit coupling on its heavy atoms can change the masses markedly.", "The moments are held in their order, which a real crystal may have lost at 300 K. Another order, even of nearly the same energy, can halve or double a heavy mass.", "Values are capped at 50 mₑ. A heavier mass is only rough, and the interpolation's noise can make it far too light.", "The remaining notes are on the crystal's structure and ground state.", "The magnetic orders were compared without spin–orbit coupling, which is strong on Os, and can change which is lowest.", "r²SCAN can choose the wrong magnetic order, or give one to a crystal that really has none."], "caution": "Some of these results are doubtful; see the notes after them.", "values": {"electron_mass_mₑ": 31, "electron_masses_by_direction_mₑ": {"at 19° from [1−1−1]": 21, "at 4° from [1−11]": 32, "at 19° from [110]": "over 50"}, "electron_density_of_states_mass_mₑ": 11, "effective_density_of_conduction_states_at_300_K_per_cm3": 9.6e+20, "distance_to_the_next_conduction_band_of_its_spin_eV": 0.21, "hole_mass_mₑ": 5.9, "hole_masses_by_direction_mₑ": {"at 4° from c": 2.6, "at 17° from [1−10]": 12, "at 22° from [11−1]": 31}, "hole_density_of_states_mass_mₑ": 5.8, "effective_density_of_valence_states_at_300_K_per_cm3": 3.5e+20, "distance_to_the_next_valence_band_of_its_spin_eV": 0.56}, "structure": {"cell": {"a": 5.23, "b": 5.605, "c": 5.649, "alpha": 68.47, "beta": 77.14, "gamma": 83.74}, "sites": [["K", "2i", 0.2583, 0.3538, 0.3101], ["Os", "1a", 0, 0, 0], ["O", "2i", 0.1952, 0.8706, 0.2995], ["O", "2i", 0.2101, 0.7584, 0.8308], ["O", "2i", 0.2685, 0.2689, 0.8049], ["H", "2i", 0.207, 0.8249, 0.6452], ["H", "2i", 0.2238, 0.4302, 0.8363], ["H", "2i", 0.3809, 0.8378, 0.237]], "relaxed_in": "r²SCAN", "starting_structure": "a calculated one from the Open Quantum Materials Database"}, "ground_state": {"method": "r²SCAN", "program": "dft", "energy_above_hull_meV_per_atom": 30, "magnetic_order": "antiferromagnetic"}, "notes_on_the_results": {"notes": ["Electrons: 21.3 mₑ at 19° from [1−1−1], 31.5 at 4° from [1−11] and 54 at 19° from [110], with a harmonic mean of 30.9. Their density-of-states mass, with all bands and valleys, is 11.3 mₑ. At the edge's own wavevector, the next band of its spin lies 0.37 eV higher. Among the states within 0.1 eV of the edge, that vertical distance falls to about 0.21 eV.", "The gap of these bands, 0.91 eV, is well under HSE06's, 2.32, so their edges may be other states than the real ones, or have other shapes.", "The magnetic cell is twice as large as the crystal's primitive cell. That folds the bands, so the next band can be the same one, brought from another wavevector.", "The remaining notes are on the crystal's structure and ground state.", "The crystal's relaxation began in space group R-3 with 15 atoms in the primitive cell, and didn't keep that symmetry.", "Without a U, the gap in r²SCAN of a compound with moments on an open d shell can be several times too narrow.", "By the formula's charges, its Os has four 5d electrons, and in an octahedron spin–orbit coupling usually leaves such an ion with no moment (J = 0). So the real crystal may well have no moments on Os, and no order of them. In our tests K₂OsBr₆ and Ba₂YIrO₆ kept their moments even with the coupling, though both are really non-magnetic (Warzanowski et al., doi:10.1103/PhysRevB.108.125120, 2023; and Hammerath et al., arXiv:1707.06027, 2017)."], "on_the_method": {"known_error": "We have no test on magnets or on bands as narrow as its electrons' and holes', whose masses depend strongly on the functional, and whose real carriers often hop as small polarons."}}, "run_times": {"this_property": ["r²SCAN single point with band energies, 4 runs (30 atoms, 144 k-points, spin-polarised): from 48 s (bands at 99 k-points) to 3.5 min (bands at 320 k-points) on 16 vCPUs (Intel Xeon), summing to 8.9 min.", "BoltzTraP2, band interpolation and Boltzmann transport (30 atoms, 6 bands, 355 irreducible k-points): 4 s on 4 vCPUs (AMD EPYC).", "Together these used 2.4 vCPU-hours."]}}